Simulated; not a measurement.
{"formula": "K2Pr4O2Cl9", "space_group": "P2_1/m", "property": "lattice thermal conductivity", "of": {"temperature_K": 300}, "method": {"name": "harmonic phonons by finite displacements in r²SCAN+rVV10", "program": "Our DFT code for the forces and phonopy 4.13 for the interpolation, with our own scripts for the force constants and sums", "known_error": "In our tests of r²SCAN, 11 of 136 crystals with a measured structure had an imaginary mode, and in 7 crystals whose lowest mode was at 20i to 73i cm⁻¹, VASP's lay within 9 cm⁻¹ of it."}, "notes": ["Our tests of these vibrations against measurement had no crystal with a partly filled 4f shell in the core.", "The remaining notes are on the crystal's structure and ground state.", "Pr is calculated as trivalent, with its 4f electrons held in the core, so their moment and levels are left out. Its PAW file is pslibrary's, regenerated with an added f projector that was set by agreement with VASP.", "Pr's filled 4f level can really lie above the anions' bands, and narrow the gap greatly.", "r²SCAN+rVV10 can choose the wrong magnetic order, or give one to a crystal that really has none."], "caution": "Some of these results are doubtful; see the notes after them.", "structure": {"cell": {"a": 8.339, "b": 11.362, "c": 9.433, "beta": 104.71}, "sites": [["K", "4f", 0.2424, 0.0547, 0.4454], ["Pr", "2e", 0.6145, 0.25, 0.2167], ["Pr", "2e", 0.6205, 0.25, 0.8385], ["Pr", "4f", 0.2799, 0.0435, 0.9529], ["O", "4f", 0.4526, 0.6218, 0.9889], ["Cl", "2e", 0.2464, 0.25, 0.1374], ["Cl", "2e", 0.2484, 0.25, 0.7502], ["Cl", "2e", 0.6014, 0.25, 0.5233], ["Cl", "4f", 0.1015, 0.5912, 0.13], ["Cl", "4f", 0.1196, 0.5845, 0.6895], ["Cl", "4f", 0.4907, 0.501, 0.2775]], "relaxed_in": "r²SCAN+rVV10", "starting_structure": "a measured one from the Crystallography Open Database"}, "values": {"conductivity_W_per_m_K": null}, "ground_state": {"method": "r²SCAN+rVV10", "program": "our DFT code", "energy_above_hull_meV_per_atom": 46, "magnetic_order_without_4f_moments": "ferromagnetic", "kind_of_order_is_decided_in_this_method": false}, "notes_on_the_results": {"notes": ["No conductivity was calculated, since the Boltzmann equation needs every phonon to be real.", "There are imaginary modes at 4 of the 8 wavevectors that were calculated. The lowest calculated mode is 15i cm⁻¹ at Γ. It has 81% of its kinetic energy on K and 15% on Cl, and moves the atoms mostly along b. K moves furthest. So the crystal would probably distort at 0 K, unless zero-point motion prevents it. Heat can make such a structure stable, which harmonic phonons can't show.", "The remaining notes are on the crystal's structure and ground state.", "The magnetic order is undecided, since a rougher run with opposed spins, which are slight within the atomic spheres, ended near or below parallel spins and wasn't followed up.", "Where a spin is spread over several atoms, as here, the gap in r²SCAN+rVV10 was typically about half of HSE06's in our tests."]}, "run_times": {"this_property": ["Our DFT code, r²SCAN+rVV10 single point, 250 runs (spin-polarised): from 2.1 min (34 atoms, 64 k-points) to 16 min (68 atoms, 32 k-points) on 16 vCPUs, summing to 25 h.", "Our DFT code, PBEsol single point (34 atoms, 12 k-points, spin-polarised): 80 s on 4 vCPUs (Intel Xeon).", "Our DFT code, PBEsol single point, 2 runs (34 atoms, 48 k-points, spin-polarised): 82 s to 1.9 min each on 16 vCPUs (Intel Xeon).", "Our DFT code, PBEsol relaxation (34 atoms, 24 k-points, spin-polarised, 12 steps): 6.7 min on 16 vCPUs (Intel Xeon).", "Our DFT code, PBEsol single point with band energies, 3 runs (34 atoms, 48 k-points, spin-polarised): from 2.0 min (bands at 10 k-points) to 4.3 min (bands at 88 k-points) on 16 vCPUs (Intel Xeon), summing to 8.8 min.", "Our DFT code, PBEsol DFPT permittivity and Born charges with their ground state (34 atoms, 48 k-points, 480-point k-mesh for the field's response in a reduced basis, spin-polarised): 21 min on 32 vCPUs (Intel Xeon).", "phonopy, phonon spectrum and thermal properties from given force constants (34 atoms): 8 s on 4 vCPUs (AMD EPYC).", "phonopy, phonon density of states from given force constants (34 atoms): 3 s on 4 vCPUs (AMD EPYC).", "Together these used 421 vCPU-hours."]}}